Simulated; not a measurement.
{"formula": "Ba2Sr6IrPd", "space_group": "Fm-3m", "property": "orbital make-up of the electronic states", "method": {"name": "r²SCAN, with Löwdin's projections of the states", "program": "our DFT code", "known_error": "In our tests on 61 crystals, our DFT code and VASP agreed within 0.05 eV on a centre and 1 point on a share nine times in ten, but another choice of orbitals often changes a share by 10 to 60% of itself, and typically moves a centre by 0.1 eV, or by 0.3 for an early metal's d and 0.7 for a metal's p."}, "notes": ["Our DFT code projects the states on free atoms' orbitals, made orthogonal by Löwdin's method, and our own script averages over energy, so counts and shares are approximate.", "A shell's centre is the mean energy of the middle 80% of its filled states, over all its element's atoms, and its marks are the means around their 10% and 90% points. Its count includes its share of the bonds, so a formally empty shell has one too.", "Energies are from the Fermi level, and states are counted down to −12 eV, or −17 for Ba 5p. A shell may have gaps between its marks, so its centre is a mean and needn't be a level. Weight in a distant band can pull a mark far out, and the centre too.", "Densities of states are of both spins, and are converged to about 5%, except beside narrow peaks and in dips. Those at the Fermi level are averaged over about 0.1 eV, so beside a steep edge they take in its tail.", "The rest of the states lies in shells that aren't named, such as most elements' outer s, or in no orbital, as between the atoms. Most metals' empty p shells aren't projected on, so their neighbours' counts and shares take in part of that weight.", "The empty d shells of Ba and Sr are projected on for the shares, and not for the counts.", "The d shells of Ba and Sr are wide enough to take in part of the neighbours' states, so their weight at the Fermi level can be too high.", "These states are calculated without spin–orbit coupling, which would split Ba 5p and Ir 5d."], "caution": "The crystal's structure or ground state is in some doubt; see the notes after the results.", "structure": {"cell": {"a": 12.201}, "sites": [["Ba", "8c", 0.25, 0.25, 0.25], ["Sr", "24e", 0.2445, 0, 0], ["Ir", "4a", 0, 0, 0], ["Pd", "4b", 0.5, 0.5, 0.5]], "relaxed_in": "r²SCAN", "starting_structure": "a calculated one from the Alexandria database"}, "values": {"filled_shells": {"Ba 5p": {"electrons_per_atom": 6.0, "centre_eV": -15.0, "lower_mark_eV": -15.1, "upper_mark_eV": -14.9}, "Ir 5d": {"electrons_per_atom": 8.9, "centre_eV": -1.64, "lower_mark_eV": -1.8, "upper_mark_eV": -1.2}, "Pd 4d": {"electrons_per_atom": 9.8, "centre_eV": -2.63, "lower_mark_eV": -2.7, "upper_mark_eV": -2.5}}, "states_at_the_fermi_level_per_eV_per_atom": 0.66, "mean_states_per_eV_per_atom_in_ranges_from_the_fermi_level": {"−1.5 to 0 eV": 0.78, "−0.3 to 0 eV": 0.64, "0 to 0.3 eV": 0.66, "0 to 1.5 eV": 1.18}, "shares_at_the_fermi_level_percent": {"Sr 4d": 46, "Ba 5d": 24, "Ir 5d": 3, "Pd 4d": 1, "the rest": 27}, "states_at_the_fermi_level_per_eV_per_atom_of_its_element": {"Ba 5d": 0.8, "Sr 4d": 0.5, "Ir 5d": 0.17, "Pd 4d": 0.062}}, "ground_state": {"method": "r²SCAN", "program": "our DFT code", "energy_above_hull_meV_per_atom": 58, "magnetic_order": "ferromagnetic", "kind_of_order_is_decided_in_this_method": false}, "notes_on_the_results": {"notes": ["Within 1.5 eV of the Fermi level the density of states, per eV and atom and averaged over about 0.1 eV, is highest (1.81) at +1.25 eV. Within 1.5 eV of the Fermi level it is lowest (0.60) at −0.15 eV.", "The remaining notes are on the crystal's structure and ground state.", "The magnetic order is undecided, since a rougher run with opposed spins, which are slight within the atomic spheres, ended near or below parallel spins and wasn't followed up. DFT often gives a metal weak moments that the real one lacks, so this one's may not be real."]}, "run_times": {"this_property": ["Our DFT code, r²SCAN single point with density of states, 2 runs (10 atoms, 5×5×5 k-mesh, 10×10×10 k-mesh for the density of states, spin-polarised): 59 to 63 s each on 16 vCPUs (AMD EPYC).", "Of these, the runs added for the analysis of the shells (methods run: r²SCAN) used 16 vCPU-minutes.", "Of these, the runs added for the analysis of the Fermi level (methods run: r²SCAN) used 17 vCPU-minutes.", "A calculation may also rest on runs that weren't added for it."]}}